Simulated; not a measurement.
{"material": "Pm-3m BaZrO₃(100) on Fm-3m TiN(100)", "what": "A dielectric film's permittivity, and the inverse capacitance of its ideal interface, calculated in r²SCAN+rVV10", "check_against_measurements": "The interface capacitance from this method failed its check against measurements, so it is only an ideal, abrupt interface's and shouldn't be taken for a real device's. On six measured capacitors it did worse than guessing, being about 60 m²/F too low for two of amorphous Al₂O₃, for which sapphire stood in, and from 7 too low to 9 too high for the others. The permittivities were far better than guessing, but also missed the bars that were set beforehand: the static one through a few crystals with soft modes, and the electronic one narrowly.", "cell": {"method": "Both lattices are from r²SCAN+rVV10 in VASP, and the electrode is strained to fit the film. This is the pair's smallest fit, whose faces needn't be those that would grow. The learned potential PET-MAD, with D3's dispersion, relaxed 32 placings and chose the endings and how the two lie. r²SCAN+rVV10 in our DFT code then relaxed the stack to 0.01 eV/Å, within any symmetry that it nearly had, and with the electrode's last 3 Å held where that potential left it. The DFT runs have no spin. It wasn't searched for unstable modes, and nothing tests whether the two would react.", "film": {"bulk_lattice_lengths_A": [4.195, 4.195, 4.195], "atoms": 30, "thickness_between_outer_atoms_A": 23.1, "plane_at_the_interface_before_relaxing": "1 Zr and 2 O"}, "electrode": {"bulk_lattice_lengths_A": [4.233, 4.233, 4.233], "atoms": 20, "thickness_between_outer_atoms_A": 8.6, "plane_at_the_interface_before_relaxing": "2 Ti and 2 N", "strain_in_the_plane": "−0.9% and −0.9%"}, "shortest_distance_across": "2.18 Å, from the electrode's Ti to the film's O"}, "with_frozen_ions": {"method": "r²SCAN+rVV10, with electrons and then holes drawn in by a charged sheet over the film. The ions are frozen.", "program": "our DFT code", "no_value": "The gate changed the filling of the film's own levels by more than our limit, which is 2% of the added carriers, with both electrons and holes. That says nothing of a real stack's leakage, since this functional's gaps are too narrow and the levels may belong to the film's cut faces."}, "bulk_crystal": {"method": "The dielectric response of the film's bulk crystal in r²SCAN+rVV10, along the film's normal, at 0 K and in a fixed cell", "program": "our DFT code", "known_error": "Against measurements, the electronic value was 5% too high on average (41 crystals). The static one was a median of 5% off (43), but up to 60% too high where a mode is soft, and over three times too high in rutile.", "pressure_at_this_lattice_GPa": -0.2, "static_permittivity": 50.1, "electronic_permittivity": 4.51}, "structure": {"about": "As relaxed above. The first 30 atoms are the film's.", "cell_in_the_plane_A": [[4.195, 0.0], [0.0, 4.195]], "symbols": "Ba O Zr O O Ba O Zr O O Ba O Zr O O Ba O Zr O O Ba O Zr O O Ba O Zr O O Ti N Ti N Ti N Ti N Ti N Ti N Ti N Ti N Ti N Ti N", "positions_A": "0.00 0.00 39.65; 2.10 2.10 39.78; 2.10 2.10 37.75; 4.20 2.10 37.71; 2.10 4.20 37.71; 0.00 4.20 35.57; 2.10 2.10 35.59; 2.10 2.10 33.51; 0.00 2.10 33.50; 2.10 0.00 33.50; 0.00 0.00 31.41; 2.10 2.10 31.40; 2.10 2.10 29.31; 0.00 2.10 29.30; 2.10 0.00 29.30; 0.00 0.00 27.22; 2.10 2.10 27.21; 2.10 2.10 25.12; 0.00 2.10 25.11; 2.10 0.00 25.11; 0.00 0.00 23.02; 2.10 2.10 23.02; 2.10 2.10 20.93; 0.00 2.10 20.91; 2.10 4.20 20.91; 4.20 0.00 18.79; 2.10 2.10 18.83; 2.10 2.10 16.76; 0.00 2.10 16.71; 2.10 0.00 16.71; 0.00 2.10 6.19; 0.00 0.00 6.00; 0.00 0.00 8.20; 0.00 2.10 8.19; 0.00 2.10 10.28; 0.00 0.00 10.30; 0.00 0.00 12.40; 0.00 2.10 12.42; 0.00 2.10 14.53; 0.00 0.00 14.48; 2.10 0.00 6.19; 2.10 2.10 6.00; 2.10 2.10 8.20; 2.10 0.00 8.19; 2.10 0.00 10.28; 2.10 2.10 10.32; 2.10 2.10 12.47; 2.10 0.00 12.42; 2.10 0.00 14.53; 2.10 2.10 14.56"}, "run_times": ["structure search with the learned potential PET-MAD and D3 (50 atoms): 94 s on 16 vCPUs (Intel Xeon).", "r²SCAN+rVV10 relaxation of the stack in our DFT code (50 atoms): 79 s on 16 vCPUs (Intel Xeon).", "r²SCAN+rVV10 gating of the stack in our DFT code, with no result, 2 runs: 95 to 114 s each on 16 vCPUs (AMD EPYC).", "r²SCAN+rVV10 dielectric response of the bulk crystal in our DFT code (5 atoms): 16 s on 16 vCPUs (AMD EPYC)."]}